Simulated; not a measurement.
{"formula": "SrRh6GeSb3", "space_group": "P-6m2", "property": "Bader charges", "method": {"name": "r²SCAN, with Bader's analysis of the density", "program": "our DFT code", "known_error": "In our tests on over 100 crystals, our DFT code's and VASP's mean charges of an element differed by 0.01 e in the median, and by about 0.3 e at most, in perchlorates, where our DFT code's match a calculation with all the electrons."}, "notes": ["Sites are numbered by element in the order of the structure's list, and are given only where an element's atoms differ by 0.05 e or more.", "A Bader charge is not an oxidation state: in a salt it's usually smaller, and in an alloy it also counts how the atoms share the space.", "Our own script averages the atoms' charges, and gives any maximum of the density on a bond between two like atoms of a non-metal or metalloid to those atoms.", "Electrons between the atoms, as in an electride, count as an atom's unless the density has a maximum there.", "The values leave out spin–orbit coupling."], "values": {"mean_charges_e": {"Sr": 1.35, "Rh": -0.42, "Ge": 0.43, "Sb": 0.24}, "charges_of_unlike_sites_e": {"Rh1": -0.38, "Rh2": -0.45}, "mean_basin_volumes_Å3": {"Sr": 17.0, "Rh": 17.7, "Ge": 12.4, "Sb": 19.6}}, "structure": {"cell": {"a": 7.509, "c": 3.982}, "sites": [["Sr", "1a", 0, 0, 0], ["Rh", "3j", 0.5294, 0.4706, 0], ["Rh", "3k", 0.2088, 0.7912, 0.5], ["Ge", "1c", "1/3", "2/3", 0], ["Sb", "3k", 0.8085, 0.1915, 0.5]], "relaxed_in": "r²SCAN", "starting_structure": "a calculated one from the Open Quantum Materials Database"}, "ground_state": {"method": "r²SCAN", "program": "our DFT code", "energy_above_hull_meV_per_atom": 1, "magnetic_order": "none"}, "run_times": {"this_property": ["Our DFT code, r²SCAN single point with Bader charges (11 atoms, 637 k-points): 50 s on 4 vCPUs (AMD EPYC)."]}}